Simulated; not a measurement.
{"formula": "Bi2S3", "space_group": "Pnma", "property": "point defect", "of": {"defect": "interstitial Bi"}, "method": {"name": "r²SCAN+rVV10 supercell at one k-point, searched from several starting structures in PBEsol, corrected for its size, and set against HSE06's band edges", "program": "VASP 6.6.1, with our DFT code for the band edges and the permittivity, and pydefect 0.10.1 for the correction", "known_error": "This sort of defect wasn't checked systematically, but donors' levels deeper than 0.1 eV were 0.4 eV from measured ones on average, and anion vacancies' 0.6 eV; formation energies were 0.5 eV off for Schottky and Frenkel pairs, nearly all in halides, and a like calculation of neutral oxygen vacancies was 0.8 eV off."}, "notes": ["Charges from +3 to +1 were calculated, in a supercell of 60 atoms whose images lie 11.1 Å apart. There, at one mean-value k-point, away from Γ, VASP relaxed 14 defect structures with PBEsol, and then, with r²SCAN+rVV10, the best at each charge that the defect held. A relaxation stops, often at its first step in the second functional, once it is predicted to gain under 4 meV more in the first or 8 meV in the second, and that gain is counted. One that runs out of steps may have up to 50 meV left. The size correction (after Kumagai and Oba) uses a static permittivity of 19 to 95 by axis.", "Each charge's spin was chosen in PBEsol, at a k-point that splits degenerate levels, so a higher one may be the true one. Only its likeliest places were calculated, so a lower one may have been missed. Only the nearest neighbours are listed, so longer bonds may be left out.", "The remaining notes are on the crystal's structure and ground state.", "Without spin–orbit coupling, the gap in r²SCAN+rVV10 of a compound of Pb, Bi or Po can be far wider than the real one, as it is in PbTe and Bi₂Te₃.", "With spin–orbit coupling a gap in r²SCAN+rVV10 is usually too narrow, so it needn't be nearer the real one than the gap without."], "caution": "Some of these results are doubtful; see the notes after them.", "values": {"host_band_gap_eV": 1.99, "stable_charges": null, "transition_levels": [{"charges": "+3/+1", "above_valence_band_eV": 1.34, "below_conduction_band_eV": 0.64}], "formation_energy_with_fermi_level_at_valence_band_top_eV": {"+3": -1.97, "+2": -0.36, "+1": 0.72}, "formation_energy_with_fermi_level_in_mid_gap_eV": 1.0, "growth_for_these_energies": {"favours_the_defect": "most", "chemical_potentials_from_elements_at_0_K_eV": {"Bi": 0.0}, "in_equilibrium_with": ["elemental Bi"]}, "opposite_growth": {"chemical_potentials_from_elements_at_0_K_eV": {"Bi": -1.14}, "in_equilibrium_with": ["elemental S"], "adds_to_formation_energy_eV": 1.14}, "capture_of_a_carrier": {"charge_before": 1, "captures": "hole", "zero_phonon_line_eV": 1.08, "relaxation_energy_eV": 0.27, "mean_phonon_energy_meV": 21, "huang_rhys_factor": 12.9, "classical_barrier_to_nonradiative_capture_eV": 0.61, "emission_peak_if_radiative_eV": 0.81, "emission_width_at_300_K_eV": 0.29}}, "structure": {"cell": {"a": 11.361, "b": 3.987, "c": 11.076}, "sites": [["Bi", "4c", 0.0133, 0.25, 0.1743], ["Bi", "4c", 0.3393, 0.25, 0.9672], ["S", "4c", 0.0491, 0.25, 0.6286], ["S", "4c", 0.2141, 0.25, 0.3067], ["S", "4c", 0.3784, 0.25, 0.5572]], "relaxed_in": "r²SCAN+rVV10", "starting_structure": "a measured one from the Crystallography Open Database"}, "ground_state": {"method": "r²SCAN+rVV10", "program": "our DFT code", "energy_above_hull_meV_per_atom": 0, "magnetic_order": "none"}, "notes_on_the_results": {"notes": ["Aligned by the mean electrostatic potential, HSE06's valence-band top lies 0.29 eV below r²SCAN+rVV10's, and its conduction-band bottom 0.09 eV above r²SCAN+rVV10's, whose gap is 1.60 eV with the supercell's settings. These values leave out spin–orbit coupling, which narrows the ground state's gap by 0.47 eV. Unless it is said below, a deep level stays put while those edges move, so its depth changes by that edge's shift.", "The level (+3/+1) takes more than one electron at once (negative U), and there the charge +2 lies 0.27 eV higher.", "At a charge of +3, it has 5 S at 2.61 to 2.93 Å, and one Bi atom has moved 1.3 Å away from it. At a charge of +1, it has 4 S at 2.63 to 3.03 Å and 1 Bi at 2.97 Å, and one Bi atom has moved 1.3 Å away from it.", "At a charge of +1 the defect can capture a hole from the valence-band top, which frees 1.08 eV. The atoms then move, by 5.1 amu^½ Å in mass-weighted distance, and give 0.27 eV to phonons, so the emission peaks at 0.81 eV. Of that relaxation, 0.09 eV is the correction for the cell's size, mostly for the ions' polarisation beyond it. The motion and its forces are only those within the cell. By the forces that set off that motion, the phonons' mean energy is 21 meV, and so the Huang–Rhys factor is 13. That makes the band 0.18 eV wide at half its height in the cold, and 0.29 eV at 300 K. The two states' parabolas cross 0.61 eV up, which is the classical barrier to capture without light. Any error in HSE06's gap passes into these energies. This capture is at the level (+2/+1), 1.08 eV above the valence-band top and 0.91 eV below the conduction-band bottom. That isn't among the levels above, since the state at a charge of +2 misses being stable by 0.27 eV where it comes nearest. In that state, with one unpaired electron and 47% of the atoms' spin on two Bi, it has 5 S at 2.59 to 3.11 Å and 1 Bi at 3.03 Å, and one Bi atom has moved 1.2 Å away from it. Stiff modes rule the phonons' mean energy, so the Huang–Rhys factor is a lower bound. In our tests in GaN, this method's emission peaks were 0.15 to 0.9 eV too low.", "No run was made at a negative charge, since the search stops where PBEsol shows no level of the defect's own for more electrons, so such a state isn't ruled out.", "A separate search, for the crystal's doping limits, found this defect lower, with a formation energy at the valence-band top of −2.78 eV at a charge of +6, −2.56 eV at +5 and −2.55 eV at +4. So which charges are stable isn't settled, nor is any level or energy that this undercuts. No charge more negative than +1 was calculated. The defect may rearrange again to take more carriers, so which of those are stable isn't known.", "These numbers aren't settled, and are only for information. The charges that came out stable are +3, +1 and 0. With the Fermi level at the valence-band top, the formation energy came out at 2.70 eV at a charge of 0. Counted from the valence-band top, the runs put the level (+1/0) at 1.98 eV.", "With the Fermi level less than 0.66 eV above the valence-band top its energy is below zero, so it would form until it had pushed the Fermi level back.", "The remaining notes are on the crystal's structure and ground state.", "Only estimates put some other structures of this formula higher, so one may still be lower. They rest partly on a stored DFT result in ABINIT's r²SCAN, shifted by a fit to the scale of our DFT code's r²SCAN+rVV10, and partly on a structure that a learned potential relaxed, and DFT didn't."]}, "run_times": {"this_property": ["Our DFT code, r²SCAN single point, 2 runs (20 atoms): 8 s (20 k-points) and 15 s (90 k-points) on 4 vCPUs (AMD EPYC).", "Our DFT code, r²SCAN single point with band energies, 3 runs (20 atoms, 20 k-points): from 5 s (bands at 22 k-points) to 7 s (bands at 44 k-points) on 16 vCPUs (AMD EPYC), summing to 19 s.", "Our DFT code, r²SCAN single point with band energies, 3 runs (20 atoms): from 9 s (20 k-points, bands at 10 k-points) to 18 s (48 k-points, bands at 4 k-points) on 4 vCPUs (AMD EPYC), summing to 36 s.", "Our DFT code, HSE06 single point with band energies (20 atoms, 24 k-points, bands at 5 k-points): 73 s on 32 vCPUs (AMD EPYC).", "Our DFT code, r²SCAN DFPT Γ-point phonons, permittivity and Born charges with their ground state (20 atoms, 32 k-points, 108-point k-mesh for the density and further k-points of its own for the field's response): 1.8 min on 16 vCPUs (AMD EPYC).", "pydefect, finite-size charge corrections, 19 runs: 2 to 4 s each on 4 vCPUs, summing to 47 s.", "Its runs, timed or not, include those on the perfect crystal, and any on an element, but not those behind its hull of competing phases."]}}